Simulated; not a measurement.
{"material": "amorphous SiO₂/largely crystalline HfO₂ with an oxide layer of 75% Ce and 25% Lu", "family": "dipole layers between amorphous silica and largely crystalline hafnia", "design": {"dopant": "Lu", "codopant": "Ce", "share": 75}, "added_cations_1e14_per_cm2": {"Ce": 5.44, "Lu": 1.81}, "method": "Learned potentials made this structure. NEP89 quenched the two films, and PET-MAD relaxed them, and then, with every mass set to 25 u, melted the middle of the stack at 5000 K, held it at 3200 K for 4.5 ps, cooled it to 1400 K in 9 ps and then to 100 K, and relaxed it. r²SCAN at 500 eV (PAW, Γ point, dipole correction) then relaxed it for up to 12 steps, towards 0.12 eV/Å. Atoms tagged 0 stayed where the potentials put them, and those tagged 2 moved as one body. The undoped stacks' and crystalline oxides' values were calculated beforehand in the DFT code, with the same PAW files. A threshold shift is the vacuum step of a blank, which is the same stack with a layer of HfO₂, less this stack's.", "check_against_measurements": "This method missed its check: for six elements, differences between mean shifts were 0.32 V off, where 0.25 was allowed and predicting no change gives 0.44. That supports a large change's direction, and not its size. The other quantities are unchecked. No measured shift was compared for Ce. No measured shift was compared for Lu.", "limits": "There is no silicon channel, gate metal or fixed charge, and the layer was put at the interface by hand. The potentials have no explicit long-range electrostatics. PET-MAD's energies favour large dipoles more than r²SCAN's do, so it probably exaggerates differences between layers. The slab's free faces can set its gap. The melt's height is fixed by an assumed volume for each oxide, which the added thickness mostly repeats.", "note": "This is one small glass. Its step scatters from glass to glass by 0.6 to 1.2 V, depending on the layer, so only the mean of many is a prediction. A state's shares are as the DFT code divides it among the atoms, and another division would give other shares.", "zero_of_the_shifts": "The blank only adds HfO₂ to HfO₂, which should shift nothing, yet its vacuum step lies 0.26 ± 0.05 V from that of the stack with no layer, for an unknown cause. So the zero of these shifts is unsure by about that much, and those from the blank were mostly more negative than the measured ones.", "threshold_shift_of_all_cells_V": {"mean": -0.427, "standard_error": 0.062, "cells": 127, "mean_from_the_stack_with_no_layer": -0.159}, "r2SCAN": {"vacuum_step_hafnia_less_silica_eV": -0.687, "slab_gap_eV": 1.198, "highest_filled_state_shares": {"O": 0.91, "Si": 0.01, "Hf": 0.02, "Lu": 0.02, "Ce": 0.05}, "lowest_empty_state_shares": {"O": 0.04, "Si": 0.0, "Hf": 0.0, "Lu": 0.0, "Ce": 0.96}, "threshold_shift_V": -0.229, "largest_force_left_eV_per_angstrom": 0.276, "dopants": {"Ce": {"effective_coordination_number": 4.73, "oxygen_bond_angstrom": 2.228, "share_of_its_oxygens_on_Si": 0.41, "share_of_its_oxygens_on_Hf": 0.56}, "Lu": {"effective_coordination_number": 5.11, "oxygen_bond_angstrom": 2.193, "share_of_its_oxygens_on_Si": 0.5, "share_of_its_oxygens_on_Hf": 0.2}}, "Si_O_Si_bridges": 41, "oxygens_on_one_Si": 14, "O_O_bonds": 0}, "structure_from_the_learned_potentials": {"cell_angstrom": [10.5, 10.5, 30.0], "elements": "O O O O O O O O O O Si O O Si O Si O Si Si Si O O Si O Si Si O O O O O O O O O Si Si Si Si O O O O Si Si Si Si O O O O O O Si O Si Si Si O Si Si O O O Si O O O O O O O O O Hf O O Hf O O O O Hf Hf O Hf Hf O O O O O O O Hf Hf Hf O O O Hf O O O O Hf O O O O O Hf Hf O O O O Hf O O O Hf Hf O O Hf Hf O O O Hf O Hf O O Hf Hf O Hf O Hf O O O Lu O O O O Ce O O O Ce O O O Ce Ce O Ce O O O O Ce Lu", "tags": "11111101011001100110110011000111111010000000110010101101010001010100000021221212222211112112111112211221111222121222221121212211222221111121221111111111111111111111111", "positions_angstrom": [[1.541, 5.366, 10.489], [0.743, 0.908, 13.362], [8.469, 9.761, 10.443], [0.512, 0.084, 10.907], [9.562, 5.54, 11.647], [2.618, 8.67, 15.39], [4.453, 9.65, 7.013], [7.084, 2.178, 17.392], [8.537, 1.467, 6.564], [6.426, 9.959, 15.098], [4.056, 5.122, 12.1], [7.376, 3.233, 5.251], [0.946, 4.693, 7.253], [5.096, 4.961, 14.914], [5.437, 0.217, 10.82], [6.876, 3.673, 9.175], [5.668, 2.308, 6.776], [4.189, 10.42, 11.863], [1.92, 3.801, 10.558], [7.638, 4.477, 6.292], [7.561, 4.644, 10.244], [6.98, 2.106, 9.656], [7.037, 1.801, 6.036], [3.736, 7.984, 9.072], [7.65, 9.091, 15.867], [9.907, 10.146, 9.801], [4.227, 7.091, 6.665], [0.634, 2.072, 6.844], [2.06, 8.692, 7.146], [7.812, 8.206, 12.512], [8.165, 7.706, 15.265], [4.514, 6.22, 10.955], [3.463, 8.953, 11.812], [1.063, 2.758, 11.58], [8.272, 7.238, 10.122], [10.15, 5.696, 7.277], [5.779, 0.856, 14.535], [1.544, 3.213, 7.582], [5.978, 0.838, 9.423], [6.539, 0.26, 5.659], [0.088, 8.867, 8.979], [5.784, 6.479, 8.642], [7.687, 3.846, 7.79], [4.573, 2.698, 7.902], [1.342, 1.113, 11.889], [5.041, 7.268, 9.849], [0.469, 8.68, 7.397], [9.09, 5.178, 6.152], [6.059, 8.333, 10.478], [5.279, 3.87, 8.817], [1.034, 5.013, 19.077], [10.352, 9.984, 6.621], [3.431, 3.841, 11.263], [3.524, 2.417, 16.094], [9.738, 0.863, 8.751], [7.624, 8.431, 10.964], [5.798, 6.813, 7.034], [8.804, 5.736, 10.237], [4.536, 1.378, 8.858], [9.944, 0.983, 7.151], [3.575, 8.362, 7.483], [9.868, 10.426, 21.067], [6.461, 5.6, 6.205], [8.156, 5.314, 19.095], [6.073, 9.755, 6.876], [4.89, 0.37, 13.268], [9.519, 5.755, 8.77], [6.605, 8.215, 6.724], [3.15, 3.108, 7.241], [6.627, 10.364, 8.292], [1.504, 2.949, 9.17], [10.481, 7.232, 6.879], [4.676, 1.352, 22.932], [1.13, 10.28, 19.173], [1.174, 8.073, 24.321], [1.172, 9.327, 22.738], [8.176, 10.403, 19.006], [6.423, 5.488, 23.221], [6.163, 2.932, 20.179], [1.176, 6.601, 22.933], [6.422, 4.113, 24.691], [8.17, 9.329, 22.738], [9.924, 5.49, 23.221], [4.676, 2.821, 24.323], [9.606, 2.415, 14.991], [1.418, 3.894, 20.675], [9.947, 0.968, 19.191], [9.909, 4.973, 21.079], [8.173, 6.604, 22.931], [9.387, 4.263, 16.918], [4.803, 0.32, 19.076], [1.177, 4.075, 22.741], [6.396, 5.282, 21.169], [6.494, 10.499, 21.076], [2.84, 6.537, 18.867], [1.229, 8.954, 20.636], [2.766, 1.152, 19.114], [2.926, 1.674, 24.749], [2.923, 4.114, 24.699], [8.497, 7.793, 18.946], [7.964, 4.058, 20.604], [9.919, 1.675, 24.748], [2.926, 6.925, 24.749], [4.462, 6.395, 15.252], [6.809, 2.064, 14.477], [7.825, 3.26, 15.845], [0.011, 1.59, 17.344], [6.423, 9.365, 24.696], [8.174, 1.356, 22.922], [4.674, 6.603, 22.93], [2.938, 0.038, 21.02], [9.921, 0.239, 23.222], [4.675, 4.248, 20.576], [6.422, 6.922, 24.748], [9.924, 6.924, 24.747], [4.68, 9.328, 22.736], [4.671, 4.076, 22.74], [2.923, 0.239, 23.221], [3.058, 8.006, 20.588], [8.597, 2.328, 19.865], [1.173, 1.351, 22.938], [4.665, 9.297, 20.528], [4.675, 8.073, 24.321], [8.611, 4.722, 14.102], [2.924, 9.366, 24.69], [8.174, 2.823, 24.317], [6.693, 1.312, 19.111], [3.231, 2.835, 20.416], [8.174, 4.081, 22.735], [6.428, 1.672, 24.746], [8.173, 8.073, 24.322], [9.922, 4.116, 24.692], [6.426, 0.236, 23.22], [0.948, 2.26, 19.696], [4.054, 3.772, 15.381], [9.906, 6.459, 19.551], [8.168, 9.087, 20.58], [9.912, 7.829, 21.034], [1.174, 2.824, 24.325], [6.302, 8.068, 20.287], [2.925, 5.486, 23.226], [9.919, 9.366, 24.693], [4.244, 7.976, 18.323], [6.646, 8.658, 17.145], [2.373, 6.583, 14.978], [3.308, 2.63, 17.697], [1.042, 7.573, 19.074], [4.639, 5.445, 18.974], [8.978, 10.06, 15.968], [4.136, 9.332, 16.537], [2.872, 5.943, 12.876], [2.923, 0.948, 11.633], [2.882, 5.333, 21.034], [10.195, 3.736, 13.42], [2.226, 5.942, 17.039], [6.472, 4.737, 15.732], [2.001, 2.21, 15.526], [6.507, 6.882, 18.424], [0.826, 3.935, 16.879], [5.166, 4.771, 13.231], [0.365, 0.571, 15.532], [0.648, 7.497, 13.162], [4.581, 1.2, 15.674], [2.743, 0.091, 17.33], [0.882, 4.853, 14.801], [1.827, 7.394, 11.545], [8.986, 6.877, 13.566]]}, "structure_after_r2SCAN": {"cell_angstrom": [10.5, 10.5, 30.0], "elements": "O O O O O O O O O O Si O O Si O Si O Si Si Si O O Si O Si Si O O O O O O O O O Si Si Si Si O O O O Si Si Si Si O O O O O O Si O Si Si Si O Si Si O O O Si O O O O O O O O O Hf O O Hf O O O O Hf Hf O Hf Hf O O O O O O O Hf Hf Hf O O O Hf O O O O Hf O O O O O Hf Hf O O O O Hf O O O Hf Hf O O Hf Hf O O O Hf O Hf O O Hf Hf O Hf O Hf O O O Lu O O O O Ce O O O Ce O O O Ce Ce O Ce O O O O Ce Lu", "tags": "11111101011001100110110011000111111010000000110010101101010001010100000021221212222211112112111112211221111222121222221121212211222221111121221111111111111111111111111", "positions_angstrom": [[1.474, 5.353, 10.396], [0.619, 0.801, 13.267], [8.473, 9.764, 10.457], [0.542, 0.09, 10.837], [9.528, 5.631, 11.583], [2.2, 8.78, 15.061], [4.453, 9.65, 7.013], [6.702, 2.203, 16.985], [8.537, 1.467, 6.564], [6.564, 10.329, 14.999], [3.948, 5.183, 12.024], [7.376, 3.233, 5.251], [0.946, 4.693, 7.253], [4.792, 5.141, 14.839], [5.421, 0.244, 10.828], [6.876, 3.673, 9.175], [5.668, 2.308, 6.776], [4.132, 10.421, 11.814], [1.861, 3.8, 10.547], [7.638, 4.477, 6.292], [7.563, 4.645, 10.248], [6.987, 2.107, 9.662], [7.037, 1.801, 6.036], [3.736, 7.984, 9.072], [7.516, 9.296, 15.898], [9.899, 10.149, 9.791], [4.227, 7.091, 6.665], [0.634, 2.072, 6.844], [2.06, 8.692, 7.146], [7.811, 8.124, 12.465], [8.298, 8.072, 15.199], [4.479, 6.217, 10.884], [3.4, 8.97, 11.676], [0.986, 2.766, 11.57], [8.206, 7.276, 10.011], [10.15, 5.696, 7.277], [5.637, 1.024, 14.421], [1.544, 3.213, 7.582], [5.978, 0.838, 9.423], [6.539, 0.26, 5.659], [0.088, 8.867, 8.979], [5.784, 6.479, 8.642], [7.687, 3.846, 7.79], [4.573, 2.698, 7.902], [1.301, 1.124, 11.865], [5.038, 7.284, 9.833], [0.469, 8.68, 7.397], [9.09, 5.178, 6.152], [6.031, 8.358, 10.483], [5.279, 3.87, 8.817], [0.482, 4.855, 18.524], [10.352, 9.984, 6.621], [3.36, 3.858, 11.25], [3.24, 2.514, 15.837], [9.738, 0.863, 8.751], [7.604, 8.431, 10.942], [5.798, 6.813, 7.034], [8.751, 5.79, 10.184], [4.536, 1.378, 8.858], [9.944, 0.983, 7.151], [3.575, 8.362, 7.483], [9.216, 10.221, 20.394], [6.461, 5.6, 6.205], [7.414, 5.139, 18.55], [6.073, 9.755, 6.876], [4.776, 0.242, 13.271], [9.519, 5.755, 8.77], [6.605, 8.215, 6.724], [3.15, 3.108, 7.241], [6.627, 10.364, 8.292], [1.504, 2.949, 9.17], [10.481, 7.232, 6.879], [3.984, 1.218, 22.334], [0.458, 10.103, 18.467], [0.482, 7.939, 23.724], [0.48, 9.193, 22.141], [7.404, 10.232, 18.523], [5.731, 5.354, 22.624], [5.478, 2.769, 19.685], [0.484, 6.467, 22.336], [5.73, 3.98, 24.094], [7.478, 9.195, 22.141], [9.232, 5.356, 22.624], [3.984, 2.687, 23.726], [9.336, 2.594, 14.796], [0.704, 3.703, 20.13], [9.236, 0.769, 18.47], [9.231, 4.805, 20.454], [7.482, 6.47, 22.334], [8.982, 4.556, 16.609], [4.166, 0.166, 18.425], [0.485, 3.941, 22.144], [5.708, 5.123, 20.583], [5.759, 10.376, 20.498], [2.206, 6.452, 18.529], [0.467, 8.838, 20.027], [1.999, 1.112, 18.636], [2.234, 1.54, 24.152], [2.232, 3.98, 24.102], [7.839, 7.614, 18.358], [7.288, 3.863, 20.051], [9.227, 1.541, 24.151], [2.234, 6.791, 24.152], [4.113, 6.568, 15.159], [6.466, 2.354, 14.164], [7.504, 3.452, 15.619], [-0.038, 1.827, 17.062], [5.731, 9.231, 24.099], [7.482, 1.223, 22.326], [3.982, 6.469, 22.332], [2.26, -0.083, 20.381], [9.23, 0.105, 22.625], [3.999, 4.1, 19.995], [5.731, 6.788, 24.151], [9.232, 6.791, 24.15], [3.988, 9.194, 22.139], [3.979, 3.942, 22.143], [2.232, 0.105, 22.624], [2.328, 7.888, 20.092], [7.938, 2.128, 19.338], [0.481, 1.218, 22.341], [3.998, 9.157, 19.907], [3.984, 7.939, 23.724], [8.123, 4.814, 13.848], [2.232, 9.232, 24.093], [7.482, 2.689, 23.72], [6.029, 1.198, 18.603], [2.509, 2.698, 19.95], [7.482, 3.947, 22.138], [5.736, 1.538, 24.149], [7.481, 7.939, 23.725], [9.23, 3.982, 24.095], [5.734, 0.102, 22.623], [0.183, 1.944, 19.49], [3.796, 3.915, 15.24], [9.233, 6.25, 18.906], [7.481, 8.887, 20.024], [9.217, 7.617, 20.426], [0.482, 2.69, 23.728], [5.644, 7.906, 19.758], [2.233, 5.352, 22.629], [9.227, 9.232, 24.096], [3.625, 7.995, 17.933], [6.156, 8.603, 16.666], [1.985, 6.716, 14.638], [2.922, 2.645, 17.42], [0.362, 7.415, 18.508], [4.0, 5.377, 18.439], [8.789, 10.279, 16.427], [3.79, 9.362, 16.192], [2.724, 6.024, 12.695], [2.888, 0.99, 11.63], [2.223, 5.218, 20.445], [9.647, 3.73, 13.042], [1.73, 5.935, 16.58], [6.134, 4.999, 15.747], [1.781, 2.383, 15.106], [5.868, 6.682, 17.864], [0.452, 4.058, 16.32], [5.02, 4.934, 13.2], [0.388, 0.503, 15.439], [0.593, 7.659, 12.936], [4.361, 1.314, 15.496], [2.189, 0.234, 16.718], [0.284, 5.164, 14.264], [1.735, 7.453, 11.308], [8.989, 6.889, 13.645]]}, "run_times": ["melt and quench of 2 cells with the learned potential PET-MAD, 64 runs (167 atoms): 2,022 to 11,481 s each on 4 vCPUs (AMD EPYC, Intel Xeon).", "r²SCAN relaxation, 128 runs (167 atoms): 419 to 11,751 s each on 16 vCPUs (AMD EPYC, Intel Xeon).", "HSE06 single point, 4 runs (167 atoms): 603 to 1,278 s each on 16 vCPUs (AMD EPYC, Intel Xeon)."]}